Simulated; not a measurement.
{"formula": "In6IrSe2S", "space_group": "P1", "property": "relaxed structure and formation energy", "method": {"name": "r²SCAN+rVV10", "program": "dft"}, "notes": ["DFT took every step of the relaxation. No distortion of lower symmetry was looked for, except any that an order of spins or orbitals brings, so the crystal may be unstable against one.", "The values with spin–orbit coupling rest on a further run, with no atom moved. All the others leave it out.", "The hull is built from a list of measured and predicted phases of these elements, in the same method. Most of those were relaxed by a learned potential and then loosely by DFT, which in a few left the potential's cell as it was.", "In our tests the cohesive energies of 22 transition metals missed by 0.4 eV per atom on average, and a compound carries its elements' errors in proportion.", "The states at the Fermi level are averaged over about 0.1 eV.", "A label such as In1 counts that element's sites, in the structure's order.", "The formation energy is relative to fcc In, fcc Ir, trigonal Se and orthorhombic S₈.", "Our list of phases has no other structure of this formula, so none was compared."], "values": {"formation_energy_eV_per_atom": -0.384, "energy_above_hull_meV_per_atom": 126, "cohesive_energy_eV_per_atom": 3.58, "band_gap_eV": 0.0, "states_at_fermi_level_per_eV_per_atom": 0.25, "unenhanced_sommerfeld_coefficient_mJ_per_K2_per_mol_of_atoms": 0.59, "density_g_per_cm3": 6.61, "volume_Å3_per_atom": 26.91, "magnetic_order": "none", "formation_energy_with_spin_orbit_eV_per_atom": -0.379, "band_gap_with_spin_orbit_eV": 0.0, "states_at_fermi_level_with_spin_orbit_per_eV_per_atom": 0.25, "dimensions_of_bonding": 3, "is_polar": true, "nearest_neighbours_Å": {"In–S": 2.53, "In–Ir": 2.58, "In–Se": 2.7}, "neighbours": {"In1": "1 Ir at 2.58 Å, 1 Se at 2.91 Å and 3 In (1 at 3.17, 1 at 3.26 and 1 at 3.32 Å)", "In2 and In6": "1 S at 2.53 to 2.63 Å, 1 Ir at 2.60 to 2.61 Å and 2 Se at 2.70 to 2.86 Å [InSSe₂, with angles of 90 to 103°]", "In3": "1 Ir at 2.59 Å, 1 S at 2.64 Å, 1 Se at 2.76 Å and 1 In at 3.26 Å [1 more Se at 3.75 Å]", "In4": "1 Ir at 2.59 Å, 2 Se at 2.80 and 2.89 Å and 2 In at 2.93 and 3.32 Å", "In5": "1 Ir at 2.61 Å, 1 S at 2.79 Å, 2 In at 2.93 and 3.17 Å and 1 Se at 3.06 Å", "Ir": "6 In at 2.58 to 2.61 Å [octahedron, angles 78 to 108°]", "Se1": "4 In at 2.70 to 2.89 Å", "Se2": "5 In at 2.80 to 3.06 Å", "S": "4 In at 2.53 to 2.79 Å"}, "lowest_mixture_of_other_formulas": [{"formula": "IrIn3", "space_group": "Pnma", "share_of_atoms": 0.4, "formation_energy_eV_per_atom": -0.267, "structure_is_from": "the Materials Project"}, {"formula": "InSe", "space_group": "R3m", "share_of_atoms": 0.4, "formation_energy_eV_per_atom": -0.654, "structure_is_from": "the Materials Project"}, {"formula": "InS", "space_group": "Pnnm", "share_of_atoms": 0.2, "formation_energy_eV_per_atom": -0.706, "structure_is_from": "the Materials Project"}], "energy_above_that_mixture_meV_per_atom": 126}, "structure": {"cell": {"a": 6.523, "b": 6.718, "c": 7.657, "alpha": 104.98, "beta": 98.49, "gamma": 118.76}, "sites": [["In", "1a", 0, 0, 0], ["In", "1a", 0.0076, 0.3456, 0.4286], ["In", "1a", 0.3634, 0.9769, 0.3248], ["In", "1a", 0.4192, 0.4727, 0.9229], ["In", "1a", 0.4986, 0.0811, 0.9335], ["In", "1a", 0.7602, 0.7935, 0.4397], ["Ir", "1a", 0.6638, 0.9243, 0.1609], ["Se", "1a", 0.4711, 0.4316, 0.5488], ["Se", "1a", 0.9083, 0.2299, 0.7506], ["S", "1a", 0.1595, 0.796, 0.5649]], "relaxed_in": "r²SCAN+rVV10", "before_relaxation": {"source": "a calculated one from the Alexandria database", "space_group": "P1", "cell": {"a": 6.692, "b": 6.843, "c": 7.768, "alpha": 104.72, "beta": 98.91, "gamma": 118.93}, "sites": [["In", "1a", 0, 0, 0], ["In", "1a", 0.013, 0.3407, 0.4268], ["In", "1a", 0.3806, 0.9826, 0.3327], ["In", "1a", 0.4184, 0.4713, 0.9183], ["In", "1a", 0.4901, 0.0715, 0.9314], ["In", "1a", 0.7682, 0.7909, 0.4358], ["Ir", "1a", 0.665, 0.9215, 0.1584], ["Se", "1a", 0.4739, 0.4307, 0.5452], ["Se", "1a", 0.9112, 0.2208, 0.745], ["S", "1a", 0.1606, 0.7888, 0.5591]]}}, "notes_on_the_results": {"notes": ["Through its 1 to 2 Se and 0 to 1 S, each In shares an edge with 0 to 1 In, and corners with 4 to 10 In (In–Se/S–In 70 to 143°). That count leaves out Ir.", "No lower state came from starting with parallel or opposed spins."], "on_the_method": {"known_error": "On compounds with a large volume per atom in our tests, it missed measured formation enthalpies by 0.06 eV per atom and volumes by 1.7% on average. Its competing phases and elements may have used any of our builds. Put on one zero, their energies agreed within 0.13 meV per atom in nine of ten, but about one magnetic run in fifty ended in another state."}}, "run_times": {"relaxation_and_ground_state": ["The learned potential PET-MAD, first guess at the structure, which DFT may not use (10 atoms): 10 s on 4 vCPUs (AMD EPYC).", "r²SCAN+rVV10 single point, 2 runs (10 atoms, 32 k-points, spin-polarised): 44 to 54 s each on 4 vCPUs (AMD EPYC).", "r²SCAN+rVV10 single point, 24 runs: from 10 s (10 atoms, 144 k-points, light settings) to 42 s (10 atoms, 384 k-points) on 16 vCPUs (AMD EPYC), summing to 9.5 min.", "r²SCAN+rVV10 relaxation, 3 runs (10 atoms, 7 steps): from 17 s (60 k-points) to 58 s (180 k-points) on 16 vCPUs (AMD EPYC), summing to 2.0 min.", "r²SCAN+rVV10 single point with band energies (10 atoms, 180 k-points, bands at 404 k-points): 38 s on 16 vCPUs (AMD EPYC).", "r²SCAN+rVV10 single point with density of states (10 atoms, 80 k-points, 640-point k-mesh for the density of states): 24 s on 16 vCPUs (AMD EPYC).", "r²SCAN+rVV10+SOC single point with density of states (10 atoms, 80 k-points, 640-point k-mesh for the density of states): 2.2 min on 16 vCPUs (AMD EPYC).", "Together these used 4.1 vCPU-hours."]}}